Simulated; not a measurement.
{"formula": "LaSc", "space_group": "P4/mmm", "property": "orbital make-up of the electronic states", "method": {"name": "r²SCAN, with Löwdin's projections of the states", "program": "our DFT code", "known_error": "In our tests on 61 crystals, our DFT code and VASP agreed within 0.05 eV on a centre and 1 point on a share nine times in ten, but another choice of orbitals often changes a share by 10 to 60% of itself, and typically moves a centre by 0.1 eV, or by 0.3 for an early metal's d and 0.7 for a metal's p."}, "notes": ["Our DFT code projects the states on free atoms' orbitals, made orthogonal by Löwdin's method, and our own script averages over energy, so counts and shares are approximate.", "A shell's centre is the mean energy of the middle 80% of its filled states, over all its element's atoms, and its marks are the means around their 10% and 90% points. Its count includes its share of the bonds, so a formally empty shell has one too.", "Energies are from the Fermi level, and states are counted down to −12 eV, or −17 for La 5d and Sc 3d. A shell may have gaps between its marks, so its centre is a mean and needn't be a level. Weight in a distant band can pull a mark far out, and the centre too.", "Densities of states are of both spins, and are converged to about 5%, except beside narrow peaks and in dips. Those at the Fermi level are averaged over about 0.1 eV, so beside a steep edge they take in its tail.", "The rest of the states lies in shells that aren't named, such as most elements' outer s, or in no orbital, as between the atoms. Most metals' empty p shells aren't projected on, so their neighbours' counts and shares take in part of that weight.", "The d shells of La and Sc are wide enough to take in part of the neighbours' states, so their weight in the filled states and at the Fermi level can be too high.", "The f shell of La is empty in the free atom, so its count is mixed in from other states, and its weight in the filled states and at the Fermi level depends much on the projection."], "values": {"filled_shells": {"La 5d": {"electrons_per_atom": 2.7, "centre_eV": -1.02, "lower_mark_eV": -2.1, "upper_mark_eV": -0.3}, "La 4f": {"electrons_per_atom": 0.1, "centre_eV": -0.51, "lower_mark_eV": -1.2, "upper_mark_eV": -0.1}, "Sc 3d": {"electrons_per_atom": 1.6, "centre_eV": -0.76, "lower_mark_eV": -1.8, "upper_mark_eV": -0.1}}, "states_at_the_fermi_level_per_eV_per_atom": 1.11, "mean_states_per_eV_per_atom_in_ranges_from_the_fermi_level": {"−1.5 to 0 eV": 1.35, "−0.3 to 0 eV": 1.24, "0 to 0.3 eV": 0.97, "0 to 1.5 eV": 1.91}, "shares_at_the_fermi_level_percent": {"Sc 3d": 46, "La 5d": 37, "La 4f": 5, "the rest": 11}, "states_at_the_fermi_level_per_eV_per_atom_of_its_element": {"La 5d": 0.83, "La 4f": 0.11, "Sc 3d": 1.03}}, "structure": {"cell": {"a": 3.814, "c": 4.236}, "sites": [["La", "1a", 0, 0, 0], ["Sc", "1d", 0.5, 0.5, 0.5]], "relaxed_in": "r²SCAN", "starting_structure": "a calculated one from the Alexandria database"}, "ground_state": {"method": "r²SCAN", "program": "our DFT code", "energy_above_hull_meV_per_atom": 70, "magnetic_order": "none"}, "notes_on_the_results": {"notes": ["Within 1.5 eV of the Fermi level the density of states, per eV and atom and averaged over about 0.1 eV, is highest (3.24) at +0.95 eV. It stays above half of that from +0.53 to +1.33 eV. Within 1.5 eV of the Fermi level it is lowest (0.50) at −1.45 eV."]}, "run_times": {"this_property": ["Our DFT code, r²SCAN single point with density of states (2 atoms, 9×9×9 k-mesh, 4,624-point k-mesh for the density of states): 7 s on 4 vCPUs (AMD EPYC)."]}}